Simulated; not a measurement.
{"formula": "CsBr2F11", "space_group": "I4/mcm", "property": "orbital make-up of the electronic states", "method": {"name": "r²SCAN, with Löwdin's projections of the states", "program": "our DFT code", "known_error": "In our tests on 61 crystals, our DFT code and VASP agreed within 0.05 eV on a centre and 1 point on a share nine times in ten, but another choice of orbitals often changes a share by 10 to 60% of itself, and typically moves a centre by 0.1 eV, or by 0.3 for an early metal's d and 0.7 for a metal's p."}, "notes": ["Our DFT code projects the states on free atoms' orbitals, made orthogonal by Löwdin's method, and our own script averages over energy, so counts and shares are approximate.", "A shell's centre is the mean energy of the middle 80% of its filled states, over all its element's atoms, and its marks are the means around their 10% and 90% points. Its count includes its share of the bonds, so a formally empty shell has one too.", "What a shell has below the lowest energy that is counted, as in the 2s bands of N, O and F, is left out, so its count can be short.", "Energies are from the valence-band top, and states are counted down to −12 eV, or −17 for Cs 5p. A shell may have gaps between its marks, so its centre is a mean and needn't be a level. Weight in a distant band can pull a mark far out, and the centre too.", "The shares of the highest filled and the lowest empty state are means over any states that are degenerate with them. Those within 0.3 eV can differ, since a flatter band nearby can outweigh that state.", "The rest of the states lies in shells that aren't named, such as most elements' outer s, or in no orbital, as between the atoms. Most metals' empty p shells aren't projected on, so their neighbours' counts and shares take in part of that weight.", "The empty d shell of Cs isn't projected on, so the other atoms' shares take in part of that weight.", "These states are calculated without spin–orbit coupling, which would split Br 4p and Cs 5p.", "The remaining notes are on the crystal's structure and ground state.", "The gap of a halide in r²SCAN is typically 25 to 35% too narrow, by our tests."], "structure": {"cell": {"a": 9.772, "c": 12.604}, "sites": [["Cs", "4a", 0, 0, 0.25], ["Br", "8h", 0.1581, 0.6581, 0], ["F", "4d", 0, 0.5, 0], ["F", "8h", 0.2845, 0.7845, 0], ["F", "32m", 0.0728, 0.2392, 0.3968]], "relaxed_in": "r²SCAN", "starting_structure": "a calculated one from the Alexandria database"}, "values": {"filled_shells": {"Cs 5p": {"electrons_per_atom": 6.0, "centre_eV": -4.89, "lower_mark_eV": -5.1, "upper_mark_eV": -3.8}, "Br 4p": {"electrons_per_atom": 2.1, "centre_eV": -7.46, "lower_mark_eV": -7.7, "upper_mark_eV": -5.6}, "F 2p": {"electrons_per_atom": 5.4, "centre_eV": -2.95, "lower_mark_eV": -6.2, "upper_mark_eV": -1.5}}, "shares_within_0.3_eV_of_the_valence_band_top_percent": {"F 2p": 81, "the rest": 19}, "shares_within_0.3_eV_of_the_conduction_band_bottom_percent": {"Br 4p": 47, "F 2p": 42, "the rest": 11}, "shares_of_the_highest_filled_state_percent": {"F 2p": 80, "the rest": 19}, "shares_of_the_lowest_empty_state_percent": {"Br 4p": 47, "F 2p": 42, "the rest": 11}}, "ground_state": {"method": "r²SCAN", "program": "our DFT code", "energy_above_hull_meV_per_atom": 15, "magnetic_order": "none"}, "notes_on_the_results": {"notes": ["The highest energy at which Cs 5p holds most of the states is −4.76 eV, and the next band begins 0.65 eV above that.", "The remaining notes are on the crystal's structure and ground state.", "The crystal's relaxation began in space group Ibam with 28 atoms in the primitive cell, and ended within 0.03 Å of the higher symmetry of space group I4/mcm."]}, "run_times": {"this_property": ["Our DFT code, r²SCAN single point with density of states (28 atoms, 4×4×4 k-mesh, 8×8×8 k-mesh for the density of states): 57 s on 16 vCPUs (Intel Xeon)."]}}